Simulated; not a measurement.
{"formula": "LaInTe2", "space_group": "R3m", "property": "effective masses", "method": {"name": "r²SCAN+rVV10 without spin–orbit coupling or phonons, as the bare bands' conductivity masses, averaged over each edge's carriers at 300 K", "program": "The DFT code and BoltzTraP2 26.3.1", "known_error": "In our tests against HSE06 with spin–orbit coupling, r²SCAN's mean masses were 8% off for the electrons of 12 semiconductors and 13% off for the holes of nine, which were mostly too light."}, "notes": ["A carrier's mass is the harmonic mean over directions.", "The distance to the next band is the least at one k-point, among the states within 0.1 eV of the edge.", "Spin–orbit coupling on its heavy atoms can change the masses markedly.", "Coordinates of k are in the reciprocal axes of the conventional cell.", "The remaining notes are on the crystal's structure and ground state.", "The crystal lies 148 meV per atom above another structure of this formula, one from Alexandria in space group Amm2.", "Without spin–orbit coupling, a narrow gap in r²SCAN+rVV10 of a compound of Sb, Te, Hg or Tl can be too wide as well as too narrow."], "structure": {"cell": {"a": 4.582, "c": 24.551}, "sites": [["La", "3a", 0, 0, 0], ["In", "3a", 0, 0, 0.1697], ["Te", "3a", 0, 0, 0.4072], ["Te", "3a", 0, 0, 0.5898]], "relaxed_in": "r²SCAN+rVV10", "starting_structure": "a calculated one from the Alexandria database"}, "values": {"electron_mass_mₑ": 0.64, "electron_masses_by_direction_mₑ": {"in the ab plane": 0.67, "along c": 0.59}, "electron_density_of_states_mass_mₑ": 1.5, "effective_density_of_conduction_states_at_300_K_per_cm3": 4.6e+19, "conduction_bottom_at": "zone-boundary point k = (0, 0.5, 1)", "distance_to_the_next_conduction_band_eV": 0.84, "hole_mass_mₑ": 0.27, "hole_masses_by_direction_mₑ": {"in the ab plane": 0.28, "along c": 0.24}, "hole_density_of_states_mass_mₑ": 0.26, "effective_density_of_valence_states_at_300_K_per_cm3": 3.2e+18, "valence_top_at": "zone-boundary point k = (0, 0, 1.5)", "distance_to_the_next_valence_band_eV": 1.1}, "ground_state": {"method": "r²SCAN+rVV10", "program": "dft", "energy_above_hull_meV_per_atom": 148, "magnetic_order": "none"}, "run_times": {"this_property": ["r²SCAN+rVV10 single point with band energies, 3 runs (4 atoms, 196 k-points): from 10 s (bands at 48 k-points) to 15 s (bands at 182 k-points) on 4 vCPUs (AMD EPYC), summing to 39 s.", "r²SCAN+rVV10 single point with band energies, 3 runs (4 atoms, 196 k-points): from 8 s (bands at 257 k-points) to 10 s (bands at 320 k-points) on 16 vCPUs (AMD EPYC), summing to 27 s.", "BoltzTraP2, band interpolation and Boltzmann transport (4 atoms, 2 bands, 528 irreducible k-points): 21 s on 4 vCPUs (Intel Xeon).", "Together these used 11 vCPU-minutes."]}}